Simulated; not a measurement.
{"property": "XPS core-level shifts at a defect", "host": "wurtzite GaN", "formula": "GaN", "space_group": "P6_3mc", "defect": "As on a site of N next to Be on a site of Ga", "symbol": "As_N–Be_Ga(+1)", "charge": 1, "series": ["Core-level shifts of As in wurtzite GaN", "Core-level shifts of Be in wurtzite GaN", "Core-level shifts of the host's atoms around a guest on a site of N next to Be on a site of Ga in wurtzite GaN"], "method": "Every value is calculated by DFT, and not measured, in the plane-wave PAW program VASP 6.6.1. The cell has 156 sites, on a lattice from r²SCAN in our DFT code, with one mean-value k-point, a cutoff of 410 eV, a finer grid for the density than usual and the PAW files As_GW, Be_GW, Ga_d_GW and N. The start is the lowest state of this charge in an earlier search of many sites, shapes and spins, in r²SCAN and HSE06. Its relaxation is in the meta-GGA r²SCAN, as a closed shell. That state's bonds, charges and core levels are used to choose at most three atoms, within 5.5 Å of the defect. On that structure, r²SCAN, the screened hybrid HSE06 and the GGA PBEsol give each one's binding energy as the difference of two total energies (ΔSCF), without and with a whole core hole. Its electron leaves the cell, the valence electrons relax, and the atoms and the other core electrons are held. The hole has no spin, and there is no spin–orbit coupling. Such an energy holds a constant of the PAW file, so only its shift is given, from a reference in the same supercell. Our own code aligns each cell with the perfect one by its far atoms' core levels, and takes out the potential of a charged defect's images, as Kumagai and Oba's point charges (Phys. Rev. B 89, 195205) in the crystal's calculated static permittivity. Bader charges are from critic2, with the smooth valence density summed in the whole density's basins, so they can differ from all-electron ones. The warm-ups start from neutral atoms' density, which in a charged cell draws a harmless warning from VASP's mixer (BRMIX).", "definitions": "A positive shift is to a higher binding energy. It's that between two peaks of one sample, with one Fermi level, in the limit of few defects. A defect that moves the Fermi level also moves all the peaks together, which isn't counted. A charged defect's own potential is counted, with no screening by free carriers or by a nearby defect of the other sign. The initial-state part is from the Kohn–Sham core level in the ground state, and the screening part is the rest, which is negative where the electrons screen the hole better than at the reference. The final state is the one that an SCF with a closed shell reached, and there are no satellites, widths or intensities. Few atoms lie beside a dilute defect, so a shift doesn't show that its peak could be seen. A small v is a vacancy.", "lab_check": "This method missed its lab check, whose mark was a mean miss of 25%. On 36 shifts of a host's atom with one or two known bonds changed, r²SCAN's mean miss was 0.63 eV, or 56% of the measured shifts' mean size (59% in HSE06 and 52% in PBEsol). Of the 34 that were measured at 0.3 eV or more, it gave 33 the right sign and 1 almost no shift, but it gave the smaller shift of Si–H in silicon the wrong sign. All are lines of O, C, Si, Ge or As, so no metal's line was checked, and none was measured at a lone defect in a bulk crystal. They are of the same bond at a surface, at an interface or in a film, where its strain, screening and charge differ. Our shift was too large in 13 of the 14 where our defect was charged (mostly O–H), and too small in 15 of the 22 where it was neutral. On 6 shifts between two forms of a guest, mostly in heavily doped or implanted samples, r²SCAN's mean miss was 2.55 eV (89%), with every sign right. Most of that miss is from two shifts in SiO₂ between forms of opposite charge, which it made about 2.5 times too large.", "known_error": "In our tests in r²SCAN, a cell about twice as large moved 35 shifts at 16 charged defects by a mean 0.02 eV (1.5% of their mean size) and at most 0.08, and 12 shifts at 6 neutral ones by a mean 0.04 eV (6%) and at most 0.15, at a deep defect in silicon. A cutoff of 600 eV with harder PAW files for the light elements moved 20 shifts by a mean 0.01 eV (0.7%). Like atoms' core levels in the perfect cells differ by up to 0.04 eV, and mostly by under 0.01, so a shift of under 0.1 eV means little. Searching 61 defects again, with three times the random moves, found a lower state at 7 of their 183 stable charges (4%).", "notes": ["This PAW file for As freezes the shallow 3d shell that holds the hole, which can put its shifts off, above all beside O or F. ", "For Be 1s, r²SCAN's initial-state shifts are rough, and so are its screening parts. The whole shifts aren't affected."], "lines": [{"line": "As 3d", "atom": "As1", "which": "the defect's own As", "neighbours_in_r²SCAN": "1 Be at 2.21 Å, 1 N at 2.22 Å and 3 Ga at 2.30 to 2.50 Å", "Bader_charge_in_r²SCAN_e": -0.48, "against": "the line of As_Ga(+2) in the same crystal", "note": "With the hole the far atoms feel only part of the charge that they do of a hole in the perfect crystal (72% in PBEsol). So some charge may have fallen towards that hole, or another final state may lie close by, and this shift is less sure.", "shift_eV": {"r²SCAN": -3.59, "HSE06": -3.44, "PBEsol": -3.33}, "agreement_between_methods": "The three methods agree on the sign. They span 0.26 eV, or 8% of their mean size.", "parts_in_r²SCAN_eV": {"initial_state": -3.33, "screening": -0.26}, "alignment_and_images_included_in_r²SCAN_eV": -0.36, "reference_sites_in_r²SCAN": [{"neighbours": "4 N at 1.83 to 1.84 Å", "Bader_charge_e": 2.1}]}, {"line": "Be 1s", "atom": "Be2", "which": "the defect's own Be", "neighbours_in_r²SCAN": "3 N at 1.68 to 1.74 Å and 1 As at 2.21 Å", "Bader_charge_in_r²SCAN_e": 1.68, "against": "the line of Be_Ga(-1) in the same crystal", "shift_eV": {"r²SCAN": 0.8, "HSE06": 0.88, "PBEsol": 0.78}, "agreement_between_methods": "The three methods agree on the sign. They span 0.10 eV, or 12% of their mean size.", "alignment_and_images_included_in_r²SCAN_eV": 0.71, "reference_sites_in_r²SCAN": [{"neighbours": "4 N at 1.82 to 1.83 Å", "Bader_charge_e": 1.71}]}, {"line": "N 1s", "atom": "N5", "which": "the N whose bonds the defect changes most, or one of several such, which is on or near a site of its own, 1.7 Å from the nearest part of the defect", "neighbours_in_r²SCAN": "1 Be at 1.74 Å, 2 Ga at 2.02 Å and 1 As at 2.22 Å", "Bader_charge_in_r²SCAN_e": -1.59, "against": "the line of N in the perfect crystal", "note": "With the hole the far atoms feel only part of the charge that they do of a hole in the perfect crystal (69% in PBEsol). So some charge may have fallen towards that hole, or another final state may lie close by, and this shift is less sure.", "shift_eV": {"r²SCAN": 0.9, "HSE06": 1.04, "PBEsol": 0.81}, "agreement_between_methods": "The three methods agree on the sign. They span 0.23 eV, or 25% of their mean size.", "parts_in_r²SCAN_eV": {"initial_state": 1.45, "screening": -0.55}, "alignment_and_images_included_in_r²SCAN_eV": 0.32, "reference_sites_in_r²SCAN": [{"neighbours": "4 Ga at 1.95 Å", "Bader_charge_e": -1.61}]}], "structure_in_r²SCAN": {"shape": "One As lies 0.46 Å from a 4-fold site of N, with 1 Be at 2.21 Å, 1 N at 2.22 Å and 3 Ga at 2.30 to 2.50 Å. One Be lies 0.60 Å from a 4-fold site of Ga, with 3 N at 1.68 to 1.74 Å and 1 As at 2.21 Å. Those two atoms are 2.21 Å apart.", "largest_force_eV_per_Å": 0.03, "triplet_above_the_closed_shell_at_this_structure_and_k_point_eV": 1.19, "nearest_and_most_shifted_atoms": {"columns": "atom, x, y and z (Å from the defect's middle), Bader charge (e), and initial-state shift (eV; As 3d, Be 1s, Ga 2p and N 1s) from its own site in the perfect crystal, or for one of the defect's own atoms from its reference", "rows": ["As1 -0.737 -0.663 -0.482 -0.48 -3.33", "Be2 0.737 0.663 0.482 +1.68 +0.90", "N3 0.457 2.082 -0.375 -1.78 +0.05", "N4 0.448 0.337 2.107 -1.78 +0.04", "N5 1.481 -0.623 -0.429 -1.59 +1.45", "Ga6 -1.167 -2.786 0.299 +1.42 +0.52", "Ga7 -1.175 -0.661 -2.747 +1.44 +0.50", "Ga8 -2.858 0.405 0.285 +1.45 +0.87", "Ga9 2.001 3.088 0.207 +1.61 +0.28", "Ga10 0.399 2.136 2.816 +1.61 +0.20", "Ga11 1.967 -0.649 2.785 +1.62 +0.28", "Ga12 3.648 0.357 0.247 +1.55 +1.16", "Ga13 -1.146 3.014 0.212 +1.62 +0.25", "N14 0.419 0.326 -3.186 -1.61 +0.09", "N15 0.422 -3.570 -0.456 -1.60 +0.15", "N16 1.998 3.045 2.158 -1.61 +0.25", "N17 3.574 0.264 2.148 -1.60 +0.56", "N18 3.571 2.125 -0.446 -1.60 +0.54", "N19 -4.307 -0.648 -0.451 -1.58 +0.67", "N20 5.119 -0.649 -0.443 -1.59 +0.62"]}, "references": {"As_Ga(+2)": "One As lies on a 4-fold site of Ga, with 4 N at 1.83 to 1.84 Å.", "Be_Ga(-1)": "One Be lies on a 4-fold site of Ga, with 4 N at 1.82 to 1.83 Å."}, "primitive_cell_Å": ["3.1839 0.0000 0.0000", "-1.5920 2.7574 0.0000", "0.0000 0.0000 5.1846"], "supercell_matrix": [[3, -1, 1], [-2, -3, 2], [1, -2, -2]], "nearest_image_Å": 12.6}, "run_times": ["r²SCAN relaxation in VASP, with core levels and a triplet's single point, 3 runs (156 atoms): 820 to 3,510 s each on 16 vCPUs (AMD EPYC, Intel Xeon).", "r²SCAN relaxation of the perfect cell in VASP, with core levels (156 atoms): 701 s on 16 vCPUs (AMD EPYC).", "r²SCAN single point in VASP, and its Bader charges in critic2, 4 runs (156 atoms): 484 to 605 s each on 16 vCPUs (AMD EPYC).", "r²SCAN single points without a core hole and with each, in VASP, from a semilocal warm-up, 4 runs (156 atoms): 855 to 2,307 s each on 16 vCPUs (AMD EPYC, Intel Xeon).", "HSE06 single point without a core hole, in VASP, from a semilocal warm-up, 4 runs (156 atoms): 2,065 to 3,425 s each on 16 vCPUs (AMD EPYC, Intel Xeon).", "HSE06 single point with a core hole, in VASP, from a semilocal warm-up, 6 runs (156 atoms): 1,604 to 4,526 s each on 16 vCPUs (AMD EPYC, Intel Xeon).", "PBEsol single points without a core hole and with each, in VASP, from a semilocal warm-up, 4 runs (156 atoms): 443 to 924 s each on 16 vCPUs (AMD EPYC, Intel Xeon).", "PBEsol single point without a core hole, in VASP, from a semilocal warm-up (156 atoms): 181 s on 16 vCPUs (Intel Xeon)."]}